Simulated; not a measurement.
{"formula": "Ta6Nb3Te2S3", "space_group": "P2_1/m", "property": "band gap", "method": {"name": "HSE06, without phonons or spin–orbit coupling, but for the values that name the coupling", "program": "dft", "known_error": "In our tests HSE06 closed several narrow gaps, of up to 0.3 eV, and an optical one of 0.75 eV. A zero can also be false where the real crystal has a lower symmetry."}, "notes": ["The calculation keeps the crystal's symmetry, so it could miss a gap that needs orbitals or charges to order, or atoms to pair."], "structure": {"cell": {"a": 12.297, "b": 3.431, "c": 13.657, "beta": 112.06}, "sites": [["Ta", "2e", 0.0186, 0.25, 0.0907], ["Ta", "2e", 0.1768, 0.25, 0.9509], ["Ta", "2e", 0.2479, 0.25, 0.3079], ["Ta", "2e", 0.784, 0.25, 0.8681], ["Ta", "2e", 0.8342, 0.25, 0.2207], ["Ta", "2e", 0.9548, 0.25, 0.7351], ["Nb", "2e", 0.0546, 0.25, 0.4376], ["Nb", "2e", 0.4067, 0.25, 0.9124], ["Nb", "2e", 0.4195, 0.25, 0.1507], ["Te", "2e", 0.5585, 0.25, 0.6699], ["Te", "2e", 0.7457, 0.25, 0.5225], ["S", "2e", 0.1075, 0.25, 0.6353], ["S", "2e", 0.6374, 0.25, 0.2311], ["S", "2e", 0.6621, 0.25, 0.9892]], "relaxed_in": "r²SCAN", "starting_structure": "a calculated one from the Materials Project"}, "values": {"band_gap_eV": 0.0, "band_gap_with_spin_orbit_eV": 0.0}, "ground_state": {"method": "r²SCAN", "program": "dft", "energy_above_hull_meV_per_atom": 10, "band_gap_eV": 0.0, "band_gap_with_spin_orbit_eV": 0.0, "magnetic_order": "none"}, "notes_on_the_results": {"notes": ["When HSE06 is made self-consistent with spin–orbit coupling, there is still no gap."]}, "run_times": {"this_property": ["HSE06 single point with band energies (28 atoms, 32 k-points, bands at 9 k-points): 86 s on 32 vCPUs (Intel Xeon).", "HSE06 single point (28 atoms, 32 k-points): 54 s on 32 vCPUs (Intel Xeon).", "r²SCAN+SOC single point with band energies (28 atoms, 56 k-points, with a search for the band edges over many further k-points): 98 s on 16 vCPUs (Intel Xeon).", "HSE06+SOC single point with band energies (28 atoms, 32 k-points, bands at 3 k-points): 9.4 min on 16 vCPUs (AMD EPYC).", "Together these used 4.2 vCPU-hours."]}}